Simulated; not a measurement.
{"formula": "Sc5Rh2Ga5", "space_group": "Immm", "property": "electric field gradients and quadrupole couplings", "method": {"name": "r²SCAN", "program": "dft", "known_error": "In our tests on 74 crystals, 83 quadrupole couplings of various elements lay typically 10% from the measured ones, and within 25% four times in five, though small ones can be far off."}, "notes": ["The gradients are for atoms at rest. Vzz is the tensor's principal value of largest size. A coupling is the size of eQVzz/h, for the isotope's tabulated quadrupole moment Q (Stone, IAEA, INDC(NDS)-0833, 2021). A site's number counts its element's sites in the structure's order."], "caution": "Some of these results are doubtful; see the notes after them.", "structure": {"cell": {"a": 4.384, "b": 8.76, "c": 11.235}, "sites": [["Sc", "2a", 0, 0, 0], ["Sc", "8l", 0, 0.3123, 0.1483], ["Rh", "4j", 0.5, 0, 0.1538], ["Ga", "2c", 0.5, 0.5, 0], ["Ga", "4h", 0, 0.2888, 0.5], ["Ga", "4i", 0, 0, 0.2612]], "relaxed_in": "r²SCAN", "starting_structure": "a calculated one from the Alexandria database"}, "values": {"sites": {"Sc1": {"Vzz_1e21_V_per_m2": -4.27, "asymmetry": 0.15, "isotope": "45Sc", "quadrupole_coupling_size_MHz": 22.7, "highest_NQR_line_MHz": 4.86}, "Sc2": {"Vzz_1e21_V_per_m2": -4.3, "asymmetry": 0.3, "isotope": "45Sc", "quadrupole_coupling_size_MHz": 22.9, "highest_NQR_line_MHz": 4.85}, "Rh": {"Vzz_1e21_V_per_m2": -6.41, "asymmetry": 0.22}, "Ga1": {"Vzz_1e21_V_per_m2": 2.14, "asymmetry": 0.69, "Vzz_axis": "along c (towards a neighbouring Ga)", "isotope": "69Ga", "quadrupole_coupling_size_MHz": 8.83, "highest_NQR_line_MHz": 4.76}, "Ga2": {"Vzz_1e21_V_per_m2": 5.93, "asymmetry": 0.86, "Vzz_axis": "along c", "isotope": "69Ga", "quadrupole_coupling_size_MHz": 24.5, "highest_NQR_line_MHz": 13.7}, "Ga3": {"Vzz_1e21_V_per_m2": -7.26, "asymmetry": 0.42, "Vzz_axis": "along a", "isotope": "69Ga", "quadrupole_coupling_size_MHz": 30.0, "highest_NQR_line_MHz": 15.4}}}, "ground_state": {"method": "r²SCAN", "program": "dft", "energy_above_hull_meV_per_atom": 35, "magnetic_order": "none"}, "notes_on_the_results": {"notes": ["By Löwdin's projections, Ga1's p orbital along the axis of Vzz holds 0.77 electrons, and the two across it 0.87 each on average; Ga2's p orbital along the axis of Vzz holds 0.79 electrons, and the two across it 0.90 each on average; Ga3's p orbital along the axis of Vzz holds 0.94 electrons, and the two across it 0.83 each on average. These counts move charge from anions to cations, so they compare only between sites with like neighbours, and to about 0.03 electron. In our tests an imbalance of under 0.2 electron followed the gradient poorly.", "At Sc1, Sc2 and Rh, a coarser mesh of k-points may change the gradient by up to a quarter, or by 0.04 × 10²¹ V/m² where it is small.", "Where the asymmetry is near 1, Vzz's sign and axis say little."]}, "run_times": {"this_property": ["r²SCAN single point with electric field gradients, 2 runs (12 atoms): 11 s (432 k-points) and 24 s (864 k-points) on 16 vCPUs.", "r²SCAN single point (12 atoms, 432 k-points): 17 s on 16 vCPUs (AMD EPYC).", "Together these used 14 vCPU-minutes."]}}